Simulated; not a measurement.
{"formula": "RaTc2P2", "space_group": "I4/mmm", "property": "band gap", "method": {"name": "HSE06, without phonons or spin–orbit coupling", "program": "dft", "known_error": "In our tests HSE06 closed several narrow gaps, of up to 0.3 eV, and an optical one of 0.75 eV. A zero can also be false where the real crystal has a lower symmetry."}, "notes": ["The run keeps the crystal's symmetry, so it could miss a gap that needs orbitals or charges to order.", "An atomic sphere holds only a third to three quarters of a 4d or 5d ion's spin.", "The remaining notes are on the crystal's structure and ground state.", "Nearly all the compounds of Ra from which the hull is built are copies of like elements' compounds, so a missing competing phase is likelier than usual."], "caution": "The crystal's structure or ground state is in some doubt; see the notes after the results.", "values": {"band_gap_eV": 0.0, "sizes_of_the_largest_moments_within_atomic_spheres_μB": {"Tc": 0.34}}, "structure": {"cell": {"a": 4.054, "c": 12.887}, "sites": [["Ra", "2a", 0, 0, 0], ["Tc", "4d", 0, 0.5, 0.25], ["P", "4e", 0, 0, 0.3438]], "relaxed_in": "r²SCAN", "starting_structure": "a guess, made by putting other elements into another crystal's structure, with its cell estimated from like compounds, by learned potentials and a fit to DFT's volumes"}, "ground_state": {"method": "r²SCAN", "program": "dft", "energy_above_hull_meV_per_atom": 24, "band_gap_eV": 0.0, "band_gap_with_spin_orbit_eV": 0.0, "magnetic_order": "ferromagnetic", "kind_of_order_is_decided_in_this_method": false}, "notes_on_the_results": {"notes": ["Neither spin has a gap at the Fermi level in HSE06.", "The remaining notes are on the crystal's structure and ground state.", "The crystal lies 24 meV per atom above another structure of this formula, one built by analogy with a form of BaTc₂P₂, in space group Fddd.", "The magnetic order is undecided, since the lowest states are too close to rank with confidence. DFT often gives a metal weak moments that the real one lacks, so this one's may not be real."]}, "run_times": {"this_property": ["HSE06 single point with band energies (5 atoms, 147 k-points, bands at 10 k-points, spin-polarised): 17 s on 16 vCPUs (AMD EPYC)."]}}